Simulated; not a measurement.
{"formula": "Tl5ScSe4", "space_group": "C2/m", "property": "electric field gradients and quadrupole couplings", "method": {"name": "r²SCAN+rVV10", "program": "dft", "known_error": "In our tests on 74 crystals, 83 quadrupole couplings of various elements lay typically 10% from the measured ones, and within 25% four times in five, though small ones can be far off."}, "notes": ["The gradients are for atoms at rest. Vzz is the tensor's principal value of largest size. A coupling is the size of eQVzz/h, for the isotope's tabulated quadrupole moment Q (Stone, IAEA, INDC(NDS)-0833, 2021). A site's number counts its element's sites in the structure's order.", "Spin–orbit coupling is left out, which can move the gradients at and beside Tl. In our tests it moved some heavy elements' by next to nothing, and Bi's in Bi₂Se₃ by over half.", "We haven't compared a gradient at Tl1, Tl2 and Tl3 with measurement, so the known error doesn't cover it.", "The remaining notes are on the crystal's structure and ground state.", "With spin–orbit coupling a gap in r²SCAN+rVV10 is usually too narrow, so it needn't be nearer the real one than the gap without."], "caution": "Some of these results are doubtful; see the notes after them.", "structure": {"cell": {"a": 18.191, "b": 4.103, "c": 8.43, "beta": 111.64}, "sites": [["Tl", "2a", 0, 0, 0], ["Tl", "4i", 0.3016, 0, 0.1847], ["Tl", "4i", 0.346, 0, 0.717], ["Sc", "2c", 0, 0, 0.5], ["Se", "4i", 0.1555, 0, 0.5345], ["Se", "4i", 0.4707, 0, 0.2657]], "relaxed_in": "r²SCAN+rVV10", "starting_structure": "a calculated one from the Alexandria database"}, "values": {"sites": {"Tl1": {"Vzz_1e21_V_per_m2": 19.3, "asymmetry": 0.21}, "Tl2": {"Vzz_1e21_V_per_m2": -17.2, "asymmetry": 0.31}, "Tl3": {"Vzz_1e21_V_per_m2": -12.9, "asymmetry": 0.98}, "Sc": {"Vzz_1e21_V_per_m2": 0.63, "asymmetry": 0.0, "Vzz_axis": "at 87° to its shortest bond (to Se)", "isotope": "45Sc", "quadrupole_coupling_size_MHz": 3.36, "highest_NQR_line_MHz": 0.72}, "Se1": {"Vzz_1e21_V_per_m2": -8.34, "asymmetry": 0.31}, "Se2": {"Vzz_1e21_V_per_m2": 7.38, "asymmetry": 0.18}}}, "ground_state": {"method": "r²SCAN+rVV10", "program": "dft", "energy_above_hull_meV_per_atom": 31, "magnetic_order": "none"}, "notes_on_the_results": {"notes": ["Where the asymmetry is near 1, Vzz's sign and axis say little.", "The remaining notes are on the crystal's structure and ground state.", "In r²SCAN+rVV10, a gap as narrow as this crystal's is often half the real one, or less."]}, "run_times": {"this_property": ["r²SCAN+rVV10 single point with electric field gradients (10 atoms, 135 k-points): 10 s on 16 vCPUs (Intel Xeon)."]}}